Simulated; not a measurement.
{"formula": "HgCd2In2Br6", "space_group": "P2/m", "property": "relaxed structure and formation energy", "method": {"name": "r²SCAN+rVV10", "program": "dft"}, "notes": ["The values with spin–orbit coupling rest on a further run, with no atom moved. All the others leave it out.", "The hull is built from a list of measured and predicted phases of these elements, in the same method. Most of those were relaxed by a learned potential and then loosely by DFT, which in a few left the potential's cell as it was.", "The states at the Fermi level are averaged over about 0.1 eV.", "A label such as Br1 counts that element's sites, in the structure's order.", "Our list of phases has no other structure of this formula, so none was compared."], "structure": {"cell": {"a": 7.37, "b": 5.699, "c": 8.026, "beta": 108.88}, "sites": [["Hg", "1a", 0, 0, 0], ["Cd", "2n", 0.4957, 0.5, 0.7621], ["In", "2m", 0.0974, 0, 0.3657], ["Br", "2m", 0.4682, 0, 0.7252], ["Br", "2n", 0.2259, 0.5, 0.9251], ["Br", "2n", 0.2341, 0.5, 0.4229]], "relaxed_in": "r²SCAN+rVV10", "before_relaxation": {"source": "a calculated one from the Alexandria database", "space_group": "P-1", "cell": {"a": 7.559, "b": 7.585, "c": 8.031, "alpha": 85.5, "beta": 81.24, "gamma": 71.28}, "sites": [["Hg", "1a", 0, 0, 0], ["Cd", "2i", 0.4555, 0.2532, 0.5958], ["In", "2i", 0.0072, 0.3089, 0.2498], ["Br", "2i", 0.2456, 0.0108, 0.5436], ["Br", "2i", 0.2734, 0.5287, 0.3932], ["Br", "2i", 0.3018, 0.3479, 0.9037]]}}, "values": {"formation_energy_eV_per_atom": -0.791, "energy_above_hull_meV_per_atom": 51, "cohesive_energy_eV_per_atom": 2.39, "band_gap_eV": 0.0, "states_at_fermi_level_per_eV_per_atom": 0.03, "unenhanced_sommerfeld_coefficient_mJ_per_K2_per_mol_of_atoms": 0.08, "density_g_per_cm3": 5.91, "volume_Å3_per_atom": 28.99, "magnetic_order": "none", "formation_energy_with_spin_orbit_eV_per_atom": -0.785, "band_gap_with_spin_orbit_eV": 0.0, "states_at_fermi_level_with_spin_orbit_per_eV_per_atom": 0.03, "dimensions_of_bonding": 3, "is_polar": false, "nearest_neighbours_Å": {"Cd–Br": 2.68, "Hg–In": 2.79}, "neighbours": {"Hg": "2 In at 2.79 Å (180° apart)", "Cd": "6 Br at 2.68 to 2.87 Å [CdBr₆ octahedron, angles 83 to 96°]", "In": "1 Hg at 2.79 Å, 1 In at 2.95 Å and 4 Br (2 at 3.01, 1 at 3.27 and 1 at 3.51 Å) [InBr₄, all to one side, with angles of 68, 74, 75 and 143°; 3 more Br at 3.96 to 3.99 Å]", "Br1": "2 Cd at 2.87 Å (168° apart) and 2 In at 3.27 and 3.51 Å", "Br2": "2 Cd at 2.68 and 2.71 Å (90° apart)", "Br3": "2 Cd at 2.78 and 2.84 Å and 2 In at 3.01 Å"}, "shortest_distances_of_other_pairs_Å": {"Cd–Cd": 3.8}, "lowest_mixture_of_other_formulas": [{"formula": "CdInBr3", "space_group": "Pnma", "share_of_atoms": 0.909, "formation_energy_eV_per_atom": -0.927, "structure_is_from": "the Materials Project"}, {"formula": "Hg", "share_of_atoms": 0.091}], "energy_above_that_mixture_meV_per_atom": 51}, "notes_on_the_results": {"notes": ["DFT reaches this structure both by itself and after a learned potential has taken the relaxation's first steps. No distortion of lower symmetry was looked for, except any that an order of spins or orbitals brings, so the crystal may be unstable against one.", "The crystal's relaxation began in space group P-1 with 11 atoms in the primitive cell, and ended within 0.03 Å of the higher symmetry of space group P2/m.", "Through its 6 Br, Cd shares edges with 2 Cd and 4 In, and corners with 2 Cd (Cd–Br–Cd 168°). Through its 4 Br, In shares edges with 4 Cd and 1 In, and corners with 2 In (In–Br–In 143°). That count leaves out Hg.", "The formation energy is relative to solid Hg, hcp Cd, fcc In and solid Br₂.", "No moments survive from a start with parallel spins.", "It has no gap, as the valence and conduction bands overlap, by at least 0.47 eV.", "With spin–orbit coupling it has no gap, as the valence and conduction bands overlap by at least 0.47 eV. Without it there is none, as they overlap by at least 0.47 eV. The two overlaps come from different k-points, so a change in them needn't all be the coupling's."], "on_the_method": {"known_error": "On compounds with a large volume per atom in our tests, it missed measured formation enthalpies by 0.06 eV per atom and volumes by 1.7% on average. Its competing phases and elements may have used any of our builds. Put on one zero, their energies agreed within 0.13 meV per atom in nine of ten, but about one magnetic run in fifty ended in another state."}}, "run_times": {"relaxation_and_ground_state": ["The learned potential PET-MAD, first guess at the structure, which DFT may not use (11 atoms): 15 s on 4 vCPUs (AMD EPYC).", "r²SCAN+rVV10 single point, 2 runs (11 atoms, 3×3×3 k-mesh, spin-polarised): 12 to 20 s each on 16 vCPUs (Intel Xeon).", "r²SCAN+rVV10 relaxation, 7 runs (11 atoms): from 6 s (36 k-points, 2 steps) to 76 s (288 k-points, 8 steps) on 16 vCPUs, summing to 3.2 min.", "r²SCAN+rVV10 single point with band energies, 3 runs (11 atoms, 150 k-points): from 15 s (bands at 15 k-points) to 23 s (bands at 370 k-points) on 16 vCPUs (Intel Xeon), summing to 55 s.", "r²SCAN+rVV10 single point with density of states (11 atoms, 60 k-points, 480-point k-mesh for the density of states): 14 s on 16 vCPUs (Intel Xeon).", "r²SCAN+rVV10+SOC single point with density of states (11 atoms, 60 k-points, 480-point k-mesh for the density of states): 39 s on 16 vCPUs (AMD EPYC).", "r²SCAN+rVV10+SOC single point with band energies (11 atoms, 60 k-points, bands at 15 k-points): 43 s on 16 vCPUs (Intel Xeon).", "Together these used 1.7 vCPU-hours."]}}